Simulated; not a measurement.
{"material": "amorphous Ge₄₄S₂₃Te₂₂Se₁₁", "nominal_atomic_percent": {"Ge": 44.0, "S": 23.0, "Se": 11.0, "Te": 22.0}, "how_its_cells_were_made": "A learned potential (a NEP) cooled 6 melts of about 100 atoms (starting temperature 1200 K) at 0.7 K/ps, under 0.3 GPa, and another, PET-MAD, annealed them. VASP, in r²SCAN+rVV10 without spin, then relaxed each glass's atoms and volume at 0 K. The melts were cooled under a load, which was chosen to bring six trial glasses near their measured densities. So fast a quench leaves more disorder than a real glass has, and the composition may really crystallise or unmix.", "cell": "Number 2 of 6. One cell's values scatter about the glass's.", "atoms_in_the_cell": {"Ge": 44, "S": 23, "Se": 11, "Te": 22}, "structure": {"method": "A learned potential's quench, last relaxed in r²SCAN+rVV10 by our DFT code.", "cubic_cell_side_angstrom": 14.011, "positions_angstrom": {"Ge": [[11.71, 0.96, 11.98], [13.96, 7.35, 3.98], [11.26, 5.03, 9.29], [7.08, 12.53, 7.77], [12.01, 8.79, 11.31], [2.98, 11.93, 13.41], [13.39, 3.28, 3.72], [2.16, 4.91, 9.82], [1.95, 4.06, 12.17], [11.43, 1.18, 9.43], [9.37, 9.25, 7.26], [0.07, 0.68, 6.74], [7.61, 8.23, 2.78], [12.85, 11.51, 0.69], [4.22, 10.62, 5.1], [9.3, 3.99, 1.85], [4.63, 4.02, 8.4], [6.98, 1.42, 1.25], [5.85, 13.19, 3.76], [12.92, 10.42, 7.38], [2.54, 6.99, 6.87], [8.59, 13.42, 5.92], [1.7, 9.97, 12.44], [9.48, 0.98, 7.83], [13.86, 12.69, 10.37], [3.1, 11.07, 1.93], [10.01, 5.67, 12.75], [9.38, 0.24, 12.82], [10.25, 0.15, 1.19], [12.23, 13.61, 3.81], [2.23, 5.18, 5.07], [5.99, 10.51, 11.86], [7.86, 3.84, 8.98], [0.33, 8.41, 0.14], [6.3, 6.7, 7.08], [9.29, 10.11, 0.02], [1.7, 1.13, 12.41], [6.96, 4.84, 1.37], [9.64, 11.38, 10.48], [1.58, 5.39, 1.6], [3.01, 2.85, 4.23], [11.12, 6.61, 2.82], [3.9, 0.52, 6.47], [4.85, 7.59, 0.11]], "S": [[4.3, 5.64, 9.88], [1.75, 13.73, 0.12], [13.96, 5.26, 5.28], [11.68, 8.03, 4.35], [8.63, 12.06, 12.56], [0.97, 1.86, 4.75], [9.01, 3.18, 7.2], [7.57, 1.62, 13.15], [12.45, 12.71, 12.09], [1.46, 0.25, 10.39], [10.27, 4.74, 3.74], [2.37, 5.85, 13.52], [0.19, 2.8, 12.76], [6.25, 6.31, 2.88], [3.51, 2.43, 12.24], [12.23, 9.35, 13.96], [6.4, 13.33, 1.56], [4.13, 9.45, 3.0], [6.04, 2.53, 9.23], [4.57, 8.14, 7.19], [2.56, 3.23, 8.3], [2.58, 6.58, 3.18], [5.61, 3.04, 1.84]], "Se": [[1.74, 3.12, 2.04], [1.05, 6.72, 8.78], [6.73, 11.2, 4.66], [9.48, 7.3, 1.26], [12.38, 13.07, 8.56], [13.21, 6.07, 1.44], [8.92, 1.66, 2.7], [7.43, 6.19, 9.16], [5.46, 4.66, 6.23], [10.86, 3.75, 0.16], [4.89, 12.66, 12.28]], "Te": [[8.42, 7.38, 5.65], [3.24, 13.07, 3.86], [4.47, 12.45, 7.92], [11.71, 1.52, 5.58], [6.39, 1.15, 5.41], [7.51, 10.15, 8.93], [1.15, 8.99, 5.94], [10.47, 11.94, 2.63], [7.94, 14.0, 9.81], [6.48, 5.68, 13.0], [9.55, 3.52, 10.92], [9.33, 8.75, 11.69], [11.45, 8.29, 8.46], [0.05, 12.36, 5.11], [1.05, 10.48, 9.85], [13.05, 3.08, 8.63], [3.92, 8.68, 11.69], [6.57, 9.82, 0.49], [12.69, 0.93, 1.55], [0.63, 10.12, 2.31], [10.61, 11.12, 5.98], [12.52, 6.05, 11.61]]}}, "density": {"method": "The volume that VASP's r²SCAN+rVV10 gave after the learned potential's quench.", "known_error": "It was about 4% under the measured density in 32 chalcogenide glasses and films.", "g_per_cm3": 4.59}, "thermal_conductivity": {"method": "Calculated by the harmonic theory of Allen and Feldman, in r²SCAN+rVV10 without spin, by our plane-wave PAW DFT code. That relaxed the cell's atoms again at its volume, to 0.003 eV/Å, and found its force constants by perturbation theory, at 300 eV and Γ. They were interpolated to 4×4×4 wavevectors, with the long-ranged forces of the Born charges. A mode's diffusivity sums its couplings to the others by the heat flux, and we gave that sum's delta function a Gaussian's standard deviation of 0.43 meV, which is four spacings of the lower half of the modes. The modes have Bose–Einstein statistics, and the structure is frozen at every temperature. Anharmonicity, the long free paths of sound waves, any electrons' heat and a film's interfaces are left out.", "known_error": "It usually reads low, and it failed its check on changes. For about 35 chalcogenide glasses and films at room temperature, it gave a median of about 0.75 of the measured value, and 0.6 to 1.15 for eight in ten. Most bulk selenides read about 0.7, as did Ge₂Sb₂Te₅, the best-measured film, while one laboratory's films and two Te-rich glasses mostly read high. It followed the changes among bulk Ge–Ga–Se glasses, but among like tellurides it did worse than assuming none. Other temperatures are unchecked, and many such glasses soften or crystallise below 600 K.", "at_300_k_w_per_m_k": 0.178, "along_x_y_and_z_at_300_k_w_per_m_k": [0.165, 0.188, 0.181], "by_temperature_w_per_m_k": {"100 K": 0.159, "150 K": 0.17, "200 K": 0.175, "250 K": 0.177, "300 K": 0.178, "400 K": 0.18, "500 K": 0.18, "600 K": 0.181}}, "dielectric_response": {"method": "Perturbation theory in r²SCAN+rVV10 by our DFT code, on one shifted k-point, with the ions' part from the harmonic modes at Γ. One soft mode can dominate that part in a cell.", "known_error": "These weren't checked against measurements, and defect levels in a quenched cell's gap can inflate them. In 99 chalcogenide cells the electronic constant was a median 6% above that of a method in VASP, and the static one 9%. In this cell, the program warned that the k-points may be too few for this response.", "electronic_dielectric_constant": 12.6, "static_dielectric_constant": 26.4, "mean_born_charges_e": {"Ge": 2.3, "S": -2.01, "Se": -1.88, "Te": -1.57}}, "run_times": ["r²SCAN+rVV10 relaxation, perturbation theory with a field and Allen–Feldman sums in our DFT code (100 atoms): 1,061 s on 16 vCPUs (AMD EPYC)."]}